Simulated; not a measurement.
{"formula": "ZrTaPd14", "space_group": "P4/mmm", "property": "plasma frequency and Fermi velocity", "method": {"name": "r²SCAN", "program": "The DFT code and BoltzTraP2 26.3.1", "known_error": "In our tests on 28 metals, its plasma frequencies missed the measured ones by 13% in the median and were mostly too high, most of all in the magnets Fe and FeSn, at 1.7 and 2.6 times the measured."}, "notes": ["BoltzTraP2 interpolated the bands from 3672 irreducible k-points. The sums over the Fermi surface are at 300 K, without spin–orbit coupling. The plasma frequency is Drude's, unscreened. All electrons are taken to have one mean free path λ, which isn't calculated. Correlations that make electrons heavier are left out."], "values": {"plasma_frequency_eV": 3.97, "rms_fermi_velocity_1e5_m_per_s": 3.36, "resistivity_times_mean_free_path_1e-16_ohm_m2": 13.0, "lowest_plasma_frequency_eV": 3.42, "highest_plasma_frequency_eV": 4.21, "resistivity_times_mean_free_path_along_best_axis_1e-16_ohm_m2": 12.2, "resistivity_times_mean_free_path_along_worst_axis_1e-16_ohm_m2": 15.2}, "structure": {"cell": {"a": 5.583, "c": 7.855}, "sites": [["Zr", "1a", 0, 0, 0], ["Ta", "1c", 0.5, 0.5, 0], ["Pd", "1b", 0, 0, 0.5], ["Pd", "1d", 0.5, 0.5, 0.5], ["Pd", "2e", 0, 0.5, 0.5], ["Pd", "2f", 0, 0.5, 0], ["Pd", "8r", 0.2529, 0.2529, 0.2452]], "relaxed_in": "r²SCAN", "starting_structure": "a calculated one from the Alexandria database"}, "ground_state": {"method": "r²SCAN", "program": "dft", "energy_above_hull_meV_per_atom": 41, "magnetic_order": "none"}, "notes_on_the_results": {"notes": ["The plasma frequency is 4.21 eV in the ab plane and 3.42 along c, with a root mean square of 3.97. On their own k-mesh, these sums have 0.82 states per eV and atom at the Fermi level.", "The resistivity times λ is 12.2 × 10⁻¹⁶ Ω m² in the ab plane and 15.2 along c, with a harmonic mean of 13.0."]}, "run_times": {"this_property": ["r²SCAN single point with band energies, 19 runs (16 atoms, 245 k-points): from 14 s (bands at 40 k-points) to 90 s (bands at 320 k-points) on 16 vCPUs, summing to 14 min.", "BoltzTraP2, band interpolation and Boltzmann transport, 5 runs (16 atoms, 14 bands): from 8 s (40 irreducible k-points) to 24 s (1,404 irreducible k-points) on 4 vCPUs (Intel Xeon), summing to 71 s.", "BoltzTraP2, band interpolation and Boltzmann transport (16 atoms, 14 bands, 3,672 irreducible k-points): 73 s on 32 vCPUs (AMD EPYC).", "Together these used 4.3 vCPU-hours."]}}